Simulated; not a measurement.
{"formula": "Mn3RhPt4", "space_group": "Cmmm", "property": "magnetocrystalline anisotropy and orbital moments", "method": {"name": "r²SCAN with spin–orbit coupling, in the projected form, by second variation, summed by tetrahedra", "program": "dft", "known_error": "On 20 ferromagnetic metals in our tests, given their measured structures and orders, it had the measured easy direction for 16 and the anisotropy constant within a factor of two for 10, but another order can reverse its sign. r²SCAN has no unique form for spins that can tilt. On 60 random magnets with small cells, in the DFT code but with smearing, older PAW data and coarser k-meshes, the spin–orbit part in its multicollinear form, which we trust less, differed from the projected form's by a median of 21%, and had the other sign for 6. In the projected form, second variation came within 10% of self-consistent runs for 56 of the 58 of those that had both."}, "notes": ["The anisotropy field is 2K/M, the magnetic hardness is √(K/μ₀M²), and the bound on the energy product is for a coercivity as large as that field.", "With so heavy an element, second variation can be a third off a self-consistent result.", "The anisotropy is for 0 K, and includes the dipolar energy. We haven't tested the orbital moments against measurements.", "The remaining notes are on the crystal's structure and ground state.", "r²SCAN can give a metal moments that are too large, or that the real one lacks, and can choose the wrong order.", "r²SCAN's large moments on Mn made several metals' volumes over 5% too large in our tests."], "values": {"anisotropy_constant_MJ_per_m3": 1.38, "anisotropy_energy_meV_per_magnetic_atom": 0.34, "easy_axis": "a", "hard_axis": "b", "direction_is_clear_of_the_k_point_error": true, "anisotropy_field_T": 7.5, "magnetic_hardness_parameter": 2.86, "bound_on_the_energy_product_kJ_per_m3": 42, "spin_magnetisation_T": 0.46, "orbital_moments_μB": {"spins along a": {"Mn1": 0.034, "Mn2": 0.023, "Rh": 0.034, "Pt1": 0.007, "Pt2": 0.007}, "spins along c": {"Mn1": 0.042, "Mn2": 0.019, "Rh": -0.003, "Pt1": 0.011, "Pt2": 0.01}}}, "structure": {"cell": {"a": 7.619, "b": 7.837, "c": 3.917}, "sites": [["Mn", "2a", 0, 0, 0], ["Mn", "4j", 0, 0.2625, 0.5], ["Rh", "2b", 0.5, 0, 0], ["Pt", "4e", 0.25, 0.25, 0], ["Pt", "4h", 0.2407, 0, 0.5]], "relaxed_in": "r²SCAN", "starting_structure": "a calculated one from the Open Quantum Materials Database"}, "ground_state": {"method": "r²SCAN", "program": "dft", "energy_above_hull_meV_per_atom": 22, "magnetic_order": "ferrimagnetic"}, "notes_on_the_results": {"notes": ["In the calculated order, spins are opposed in all of the Mn1–Mn2 pairs at 2.84 Å and in none of the Mn2–Mn2 pairs at 3.72 Å. An element's sites are numbered as they come in the structure. The real crystal's pattern can be another.", "Spin–orbit coupling is added to the collinear state by second variation. In r²SCAN the spin moments within atomic spheres are Mn1 −4.01, Mn2 3.98, Rh 0.47, Pt1 0.07, Pt2 0.10 μB. The magnetic atoms are taken to be those of Mn1 and Mn2.", "The easiest direction is a. Spins along c cost 0.336 meV per magnetic atom more, and along b, the hardest, 2.209. The barrier between the first two is K = 1.38 MJ/m³, to within about 0.13 from the k-points and how they are summed.", "In meV per magnetic atom, the energy along c less that along a is made of +0.241 from spin–orbit coupling in second variation with smearing, +0.055 from removing the smearing and +0.040 from the dipolar fields between the atoms (without a sample's shape). Half the change in each element's spin–orbit energy is Mn −0.335, Rh +0.290, Pt +0.531. That splits what two elements cause together equally between them, and would add up to the first part if second order were exact. Here the shares add up to +0.485, which is far from it, so they are at best a rough guide to which element causes the anisotropy.", "Orbital moments are means over a site's atoms, projected on orthogonalised (Löwdin) atomic orbitals, in second variation, and positive where parallel to the atom's spin.", "The dipolar part is summed over the spin density of the run without spin–orbit coupling. It leaves out each atom's field on itself, taking an atom to be all the points that lie nearest to it. With touching spheres as the atoms, it would be +0.041 meV per magnetic atom, in place of +0.040.", "In its projected form, r²SCAN sees the spin density only along the direction that is being tested, so a tilt of the spins away from that direction has no exchange field.", "The finest k-mesh has 11,664 points. The directions' energies are summed on it by tetrahedra, which have no smearing but converge more slowly with the k-mesh. The density, the spin and orbital moments and the elements' shares have a Gaussian smearing of 0.1 eV. The PAW data and the cutoff, of 627 eV, are the defaults of the DFT code."]}, "run_times": {"this_property": ["r²SCAN single point (8 atoms, 432 k-points, spin-polarised): 40 s on 4 vCPUs (Intel Xeon).", "NumPy and SciPy, dipolar sum over the spin density: 6 s on 4 vCPUs (Intel Xeon).", "r²SCAN single point with force-theorem magnetic anisotropy, continued from the converged state, 2 runs (8 atoms, 432 k-points, spin-polarised): 7.7 min (3,456-point k-mesh for the non-self-consistent bands) and 19 min (11,664-point k-mesh for the non-self-consistent bands) on 4 vCPUs (Intel Xeon).", "Together these used 1.8 vCPU-hours."]}}